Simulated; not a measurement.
{"subject": "Diffusion of one Ti adatom on Al(111) under 1.5% of biaxial tension", "series": ["Adatoms on Al(111) under 1.5% of biaxial tension, in which the adatom changes", "Ti adatoms on Al(111), under strain, in which the biaxial strain changes"], "substrate": "The cell has Al₆₄ and one adatom, in 11.45 × 11.45 Å at 60°, and is 22.4 Å high. It was cut from the fcc crystal (a = 3.990 Å in r²SCAN+rVV10), with close-packed rows along x, and its lowest 32 atoms are held. The clean slab was relaxed in each semilocal method, also from one random shake, which found nothing lower by over 0.02 eV. No other reconstruction was tried, whatever the real face does.", "method": {"r²SCAN+rVV10": "Plane-wave PAW in our DFT code, with a cutoff of 450 eV (the middle of a smooth one), 3 × 3 k-points centred on Γ, Gaussian smearing of 0.15 eV extrapolated to zero, and a dipole correction. Spin is collinear, with a free moment. Each site and saddle is converged to 0.03 eV/Å on DFT's own forces, and each saddle's DFT curvature along its path is negative or nearly zero, unless a doubt says otherwise. Forces had an SCF tolerance of 1e-6 eV an atom, which is looser than the default. Each energy had the default, and the program's search for lower electronic states.", "PBEsol": "Converged in the same way at its own lattice constant (+0.6%), with a cutoff of 420 eV. Its points began at r²SCAN+rVV10's, and it had no search of its own for other sites or paths.", "RPBE": "Converged in the same way at its own lattice constant (+1.9%), with a cutoff of 420 eV. Its points began at r²SCAN+rVV10's, and it had no search of its own for other sites or paths.", "search": "The learned potential PET-MAD-S v1.6.0 and then PET-OMat-S v1.0.0, corrected to this case's 29 r²SCAN+rVV10 points, proposed the structures. From 6 unlike places it found 1 site and traced 2 paths between sites, and 3 exchanges with one surface atom, of which DFT followed the lowest if it came within about 0.6 eV of the hops. Every energy here is DFT's, but which sites a saddle joins, and the stability of each point in other directions, rest on that corrected potential.", "left_out": "The energies have no zero-point or thermal part, and no spin–orbit coupling. The cell is neutral, and the surface has no defects but those named."}, "known_errors": ["No measurement on a strained, capped, alloyed or partly covered metal was compared. Against 87 measured barriers on flat faces, mostly of metals, r²SCAN+rVV10's median error is 26% (0.08 eV), more often too high than too low, which misses our mark of 20%. Between cases that share an adatom or a substrate and differ by over 0.1 eV, it has the right order in 169 of 186 pairs, with a mean error of 47% of the mean difference. The measurements have errors too, and those of different laboratories sometimes differ severalfold. On the 67 that all three have, the median errors are 25% in r²SCAN+rVV10, 26% in PBEsol and 19% in RPBE.", "Against 26 measured adsorption energies of metal atoms, nearly all on metals, r²SCAN+rVV10's median error is 26% (0.53 eV; always guessing the measured median gives 15%), and it binds too strongly in 21. That misses our mark of 10%.", "A harder search from other starts, begun on another potential, was made for 24 random cases of this sort. It changed none of 31 barriers by over 0.03 eV, and 2 more had a value in only one of the searches. Rearranged structures are only met by chance, and it met one over 0.1 eV below the usual search's lowest in 1 of those cases. In one its lowest site was 1.6 eV (20%) higher.", "In 15 random cases on flat metals, two more layers with a finer k-mesh and more vacuum changed barriers by a mean of 0.01 eV (2% of their mean size) and at most 0.03 eV, and adsorption energies by a mean of 0.04 eV (1% or less of their mean size) and at most 0.14 eV. In 1 case the larger cell gave no barrier. In one more the two cells' lowest sites were unlike structures, 2.8 eV apart.", "In 11 random cases on flat metals, a wider cell changed barriers by a mean of 0.01 eV (3% of their mean size) and at most 0.07 eV, and adsorption energies by a mean of 0.04 eV (1% of their mean size) and at most 0.11 eV. In one more the two cells' lowest sites were unlike structures, 1.1 eV apart."], "meanings": "An adsorption energy is from the clean slab and the free atom, and is negative where the atom binds. A barrier for hopping is the highest saddle on the lowest route that was found from the adatom's lowest site to a copy of it, less that site's energy. A structure counts as rearranged, and not as a site, if an atom of the slab has left its place, or if the adatom lies over 2 Å below where it would touch the slab from above (by covalent radii). In an exchange the adatom takes a surface atom's place, and that atom becomes the adatom. Its barrier also counts from the lowest site.", "energies_eV": {"barrier for hopping, in the easiest direction": {"r²SCAN+rVV10": 0.168, "PBEsol": 0.185, "RPBE": 0.188}, "barrier for exchange with a surface atom": {"r²SCAN+rVV10": 0.73, "PBEsol": 0.421}, "adsorption energy": {"r²SCAN+rVV10": -2.945, "PBEsol": -3.716, "RPBE": -3.025}, "energy after an exchange, from the adatom's lowest site": {"r²SCAN+rVV10": -1.881}}, "not_found": ["The barrier for exchange with a surface atom isn't given in RPBE, as it probably has a higher saddle on that path, which wasn't repeated."], "agreement_between_methods": ["The barrier for hopping spans 0.020 eV among these 3 methods, or 11% of their mean size.", "The adsorption energy spans 0.771 eV among these 3 methods, or 24% of their mean size.", "Of the easiest hop and exchange, the easiest hop is lower in r²SCAN+rVV10 and PBEsol.", "They agree on the sign of each energy that more than one of them gives."], "second_code": "r²SCAN+rVV10 single points in VASP, on our DFT code's structures in that functional, at 600 eV and with its own PAW datasets, put the barrier for hopping in the easiest direction at 0.167 eV. That is -0.001 eV (-0%) from our DFT code's, and VASP's largest force on a free atom is 0.02 eV/Å.", "rates_per_second": {"about": "At 25, 100, 250 and 400 °C, for crossing one copy of that saddle from the site that its barrier counts from, by transition-state theory with no tunnelling or recrossing. Every method takes r²SCAN+rVV10's prefactors, which treat the adatom alone, on a held slab, as a quantum harmonic oscillator. The prefactors haven't been checked against measurements, and an error of 0.1 eV in a barrier changes a rate 49-fold at 25 °C and 5.6-fold at 400 °C.", "hopping, in the easiest direction": {"prefactor": "3.2e12, 3.2e12, 3.2e12, 3.2e12 (from vibrations of 2.6, 4.2 and 5.8 THz at the site, and 3.4 and 5.7 THz across the saddle)", "note": "The barrier is under 3 kT from 400 °C in r²SCAN+rVV10. The motion is then no longer by separate hops, and the rate is only a scale.", "r²SCAN+rVV10": "4.7e9, 1.7e10, 7.7e10, 1.8e11", "PBEsol": "2.4e9, 1.0e10, 5.3e10, 1.3e11", "RPBE": "2.1e9, 9.3e9, 4.9e10, 1.2e11", "fastest_over_slowest": "2.2, 1.9, 1.6, 1.4"}, "exchange with a surface atom": {"prefactor": "3.2e12, 3.2e12, 3.2e12, 3.2e12 (assumed to be that for hopping in the easiest direction, so these rates may be tenfold off or more)", "r²SCAN+rVV10": "1.5e0, 4.4e2, 3.0e5, 1.1e7", "PBEsol": "2.5e5, 6.6e6, 2.8e8, 2.2e9", "fastest_over_slowest": "1.7e5, 1.5e4, 9.5e2, 2.1e2"}}, "routes_in_r²SCAN+rVV10": {"barrier for hopping, in the easiest direction": "Routes of this height span the whole plane. On the corrected potential one of them has 2 moves, of 1.9 and 1.0 Å, and advances by (-2.9, 0.0) Å.", "barrier for exchange with a surface atom": "On the corrected potential the Al atom that is pushed out ends 3.2 Å from where the adatom was."}, "sites_and_saddles_in_r²SCAN+rVV10": {"lowest site": {"place": "0.3 Å from a bridge", "nearest_neighbours_A": "2 Al at 2.60, 1 Al at 2.80, 1 Al at 3.11", "height_over_the_clean_slab's_outermost_atom_A": 1.95, "most_displaced_atom_of_the_slab": "Al, by 0.27 Å", "adatom's_Bader_charge_e": 0.45, "adatom's_Hirshfeld_moment_muB": 2.03, "cell's_moment_muB": 1.96, "change_in_the_work_function_eV": -0.62, "atoms_around_the_adatom_A": "Ti 0.00 0.00 0.00; Al -1.61 0.28 -2.02; Al 1.62 0.28 -2.02; Al 0.00 -2.14 -1.82; Al 0.00 2.57 -1.75; Al -2.90 -2.24 -1.93; Al 2.91 -2.24 -1.93"}, "saddle of the hop": {"energy_over_the_lowest_site_eV": 0.168, "place": "0.3 Å from an fcc hollow (above no atom of the second layer)", "nearest_neighbours_A": "1 Al at 2.61, 2 Al at 2.71", "height_over_the_clean_slab's_outermost_atom_A": 2.01, "most_displaced_atom_of_the_slab": "Al, by 0.18 Å", "adatom's_Bader_charge_e": 0.38, "adatom's_Hirshfeld_moment_muB": 2.05, "cell's_moment_muB": 1.85, "change_in_the_work_function_eV": -0.65, "adatom's_rough_share_of_the_motion_along_the_path": 0.7, "atoms_around_the_adatom_A": "Ti 0.00 0.00 0.00; Al 0.00 1.52 -2.12; Al 1.44 -1.15 -1.98; Al -1.44 -1.15 -1.98; Al 2.79 1.33 -1.91; Al -2.79 1.33 -1.91; Al 0.00 -3.61 -2.00"}, "saddle of the exchange": {"energy_over_the_lowest_site_eV": 0.73, "nearest_neighbours_A": "1 Al at 2.54, 2 Al at 2.59, 2 Al at 2.94", "height_over_the_clean_slab's_outermost_atom_A": 1.38, "most_displaced_atom_of_the_slab": "Al, by 2.09 Å, with its neighbours 1 Ti at 2.54, 2 Al at 2.60 Å", "adatom's_Bader_charge_e": 0.63, "adatom's_Hirshfeld_moment_muB": 1.61, "cell's_moment_muB": 2.01, "change_in_the_work_function_eV": -0.22, "adatom's_rough_share_of_the_motion_along_the_path": 0.45, "atoms_around_the_adatom_A": "Ti 0.00 0.00 0.00; Al -0.01 -2.52 0.27; Al 1.61 1.50 -1.37; Al -1.61 1.50 -1.37; Al -2.39 -1.18 -1.23; Al 2.39 -1.18 -1.23; Al 0.00 0.32 -3.32; Al 0.00 3.85 -1.39"}, "end of the exchange": {"energy_over_the_lowest_site_eV": -1.881, "nearest_neighbours_A": "1 Al at 2.76, 2 Al at 2.82, 2 Al at 2.83, 2 Al at 2.88, 2 Al at 2.89, 1 Al at 3.14", "height_over_the_clean_slab's_outermost_atom_A": 0.02, "most_displaced_atom_of_the_slab": "Al, by 3.24 Å, with its neighbours 2 Al at 2.58, 1 Al at 2.83, 1 Ti at 3.14 Å", "place": "in the place of the atom that it pushed out", "adatom's_Bader_charge_e": 0.97, "adatom's_Hirshfeld_moment_muB": 0.11, "cell's_moment_muB": 0.13, "change_in_the_work_function_eV": 0.11, "atoms_around_the_adatom_A": "Ti 0.00 0.00 0.00; Al -1.34 -0.77 -2.29; Al 0.08 1.66 -2.28; Al 1.48 -0.76 -2.28; Al -1.21 -2.56 -0.12; Al -2.82 0.23 -0.12; Al 1.49 2.47 -0.02; Al 2.88 0.06 -0.02; Al -1.31 2.57 -0.03; Al 1.57 -2.42 -0.03; Al -2.18 -1.26 1.88; Al -2.79 1.75 -2.34; Al 0.12 -3.29 -2.34; Al 2.95 1.70 -2.32"}}, "clean_surface": {"work_function_eV": {"r²SCAN+rVV10": 4.07, "PBEsol": 4.03, "RPBE": 3.89}}, "free_atom": {"moment_muB": {"r²SCAN+rVV10": 4.0, "PBEsol": 4.0, "RPBE": 3.7}, "note": "Each is that method's lowest state, while the real atom has 2 unpaired electrons (by ASE's table)."}, "run_times": ["r²SCAN+rVV10 relaxation of a bulk metal in our DFT code (1 atoms): 7 s on 8 vCPUs (AMD EPYC).", "r²SCAN+rVV10 relaxation of a clean slab in our DFT code (64 atoms): 76 s on 16 vCPUs (AMD EPYC).", "search for sites and paths on the learned potential PET-MAD-S v1.6.0 (65 atoms): 349 s on 8 vCPUs (AMD EPYC).", "r²SCAN+rVV10 single points that steer the search in our DFT code, 7 runs (65 atoms): 11 to 17 s each on one H100.", "search for sites and paths on the learned potential PET-OMat-S v1.0.0, corrected to the DFT points so far, 4 runs (65 atoms): 183 to 296 s each on 8 vCPUs (AMD EPYC, Intel Xeon).", "r²SCAN+rVV10 points that settle a minimum, and its search for lower states, in our DFT code, 3 runs (65 atoms): 24 to 33 s each on one H100.", "r²SCAN+rVV10 points that settle a saddle, and its search for lower states, in our DFT code, 4 runs (65 atoms): 26 to 54 s each on one H100.", "r²SCAN+rVV10 single point of a clean slab, with the search for lower states, in our DFT code (64 atoms): 352 s on 16 vCPUs (Intel Xeon).", "r²SCAN+rVV10 states of a free atom in our DFT code (1 atoms): 146 s on 8 vCPUs (AMD EPYC).", "r²SCAN+rVV10 single points for the adatom's vibrations in our DFT code, 2 runs (65 atoms): 26 to 31 s each on one H100.", "PBEsol relaxation of a bulk metal in our DFT code (1 atoms): 5 s on 8 vCPUs (AMD EPYC).", "PBEsol relaxation of a clean slab in our DFT code, 2 runs (64 atoms): 25 to 54 s each on 16 vCPUs (AMD EPYC, Intel Xeon).", "PBEsol single point of a clean slab, with the search for lower states, in our DFT code (64 atoms): 54 s on 16 vCPUs (AMD EPYC).", "PBEsol states of a free atom in our DFT code (1 atoms): 24 s on 8 vCPUs (AMD EPYC).", "PBEsol points that settle a minimum, and its search for lower states, in our DFT code (65 atoms): 22 s on one H100.", "PBEsol points that settle a saddle, and its search for lower states, in our DFT code, 3 runs (65 atoms): 26 to 38 s each on one H100.", "RPBE relaxation of a bulk metal in our DFT code (1 atoms): 6 s on 8 vCPUs (AMD EPYC).", "RPBE relaxation of a clean slab in our DFT code, 2 runs (64 atoms): 21 to 111 s each on 16 vCPUs (Intel Xeon).", "RPBE single point of a clean slab, with the search for lower states, in our DFT code (64 atoms): 103 s on 16 vCPUs (Intel Xeon).", "RPBE states of a free atom in our DFT code (1 atoms): 65 s on 8 vCPUs (AMD EPYC).", "RPBE points that settle a minimum, and its search for lower states, in our DFT code (65 atoms): 34 s on one H100.", "RPBE points that settle a saddle, and its search for lower states, in our DFT code, 3 runs (65 atoms): 23 to 36 s each on one H100."]}